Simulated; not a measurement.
{"fragment": "CH3CH(CH3)O", "formula": "C3H7O", "face": "C54-TiSi₂(111)", "about": "Part of a network of reactions for the thermal atomic layer deposition of TiSi2 on itself. The slab was cut from the crystal at rev-vdW-DF2's lattice (a = 4.805, b = 8.267, c = 8.541 Å), and is 6.9 Å thick, with its lowest 42% of atoms held and Si outermost. In rev-vdW-DF2 it had the lowest surface energy of 26 endings of 9 low-index faces that aren't polar, each in its smallest cell, at chemical potentials midway between those of the film's equilibria with its two neighbouring solids. In rev-vdW-DF2's tests of this slab with Cl, CO and an adatom, a finer k-mesh than the energies' moved an energy of adsorption by up to 0.01 eV (1.1%), a wider cell (where the site was the same) by 0.006 eV (0.5%), and more held layers by 0.04 eV (3.5%), where the percentages are of those energies' mean size. The film is taken to be this form of the crystal, though it may grow in another, or be amorphous.", "method": "Plane-wave PAW DFT. rev-vdW-DF2 made the structures and vibrations, from starts that learned potentials proposed, and r²SCAN+rVV10, optB88-vdW and RPBE are single points on those structures. optB88-vdW is close kin to rev-vdW-DF2, so their agreement shows little, and RPBE has no dispersion, so it binds large fragments too weakly. A star marks what is adsorbed. Each fragment is alone in its cell on a clean face, where a film that grows is crowded and rough. Energies are electronic, with no zero-point energy unless they say so. The slab is Ti24Si48, with its lowest 30 atoms held, in a cell of 1.36 nm² by 25 Å, with a dipole correction. Its k-mesh is 2×2 shifted for structures and 3×3 for energies, which are extrapolated from a Gaussian smearing of 0.2 eV. Each energy had a search for lower electronic states. rev-vdW-DF2's also tested for a magnet, and the other methods have spin only where it found one. Free molecules and solids were relaxed in rev-vdW-DF2 too, in cells and meshes of their own, and each method has one cutoff for them and the slab. Atoms count as bonded within 1.22 times the sum of their covalent radii plus 0.1 Å, and hollows of different stacking aren't told apart. Wavenumbers are with the slab held still, so by the reduced mass the stretch of a bond to one of its atoms is too low, by up to about half where that atom is much the lighter.", "search": "The learned potential PET-MAD relaxed 112 starts, which were made by docking it at random sites. It then tried 64 changes to the lowest. Another learned potential relaxed 144 more starts. DFT relaxed 5 of the proposed structures.", "known_errors": ["Against 9 binding energies of H, O and small molecules on Ru, Rh and Ir, derived from measurements, the mean absolute error was 0.33 eV (29% of the mean size) in rev-vdW-DF2, 0.49 (43%) in r²SCAN+rVV10, 0.33 (29%) in optB88-vdW and 0.29 (25%) in RPBE. In rev-vdW-DF2, all of them were too strong. RPBE's error is mostly that of NH₃ and two alkanes, which it binds too weakly or not at all. In rev-vdW-DF2, 7 differences between them of over 0.2 eV (0.61 on average) were 25% off, and 100% had the right sign. So rev-vdW-DF2 missed our pass mark (0.2 eV and 25%, with differences under 50% off and 85% right in sign). Trends between faces are barely tested. No measured case had a halogen, a precursor or a large ligand, or was on Mo or a compound.", "A random 75 early fragments were searched again, about three times as hard and from another seed. In rev-vdW-DF2 that found a state over 0.1 eV lower (3% of a mean formation energy) in 6 of them, by at most 0.8 eV. The larger ones among them had had about 50 to 65 starts on PET-MAD, where later ones have 112."], "first_starts_that_became_something_else_on_PET-MAD": {"CH3C(CH3)O* + H*": 6}, "formation_energy_eV": {"reaction": "3 CH4(g) + H2O(g) → CH3CH(CH3)O* + 3.5 H2(g)", "rev-vdW-DF2": 0.98, "r²SCAN+rVV10": 1.17, "optB88-vdW": 0.88, "RPBE": 2.26, "range": "1.38 eV, 104% of their mean size (0.29 eV without RPBE)", "signs": "agree"}, "in_rev-vdW-DF2": {"bonded": "O to 1 Si and 1 Ti", "bonds_to_the_slab_Å": {"O11–Si(s)": [1.71], "O11–Ti(s)": [2.23]}, "own_bonds_Å": {"C1–C5": 1.52, "C5–C7": 1.51, "C5–O11": 1.48}, "bader_charge_e": -0.82, "bader_charges_e": {"C1": 0.01, "C5": 0.42, "C7": 0.03, "O11": -1.36}, "work_function_eV": {"clean": 4.68, "with_it": 4.14}, "d_band_centre_of_the_bonded_atoms_when_clean_eV": 1.13, "largest_move_of_a_slab_atom_Å": 0.39, "wavenumbers_cm-1": "42 49 78 155 177 218 256 276 390 488 539 807 883 904 920 1071 1128 1151 1303 1320 1350 1366 1424 1424 1437 1448 2901 2937 2940 3009 3010 3013 3020", "poses_and_their_eV_above_it_on_the_structures_mesh": [["O to 1 Si and 1 Ti", 0.0], ["O to 1 Si and 1 Ti", 0.12]], "structure_Å": "C1 0.00 0.00 2.91; H2 0.43 -0.96 3.24; H3 -0.88 -0.20 2.29; H4 -0.34 0.54 3.81; C5 1.03 0.84 2.18; H6 0.56 1.76 1.79; C7 2.24 1.17 3.04; H8 2.99 1.72 2.45; H9 2.70 0.25 3.43; H10 1.93 1.80 3.88; O11 1.54 0.12 1.00; Ti(s) 2.33 0.90 -0.93; Si(s) 0.83 -1.10 0.03"}, "run_times": ["a search for a fragment's poses with the learned potential PET-MAD (83 atoms): 408 s on 16 vCPUs (AMD EPYC).", "relaxations with a learned potential, and not DFT (83 atoms): 24 s on one shared H100.", "rev-vdW-DF2 relaxation of a slab, 6 runs (72 to 83 atoms): 25 to 453 s each on 16 vCPUs (AMD EPYC, Intel Xeon).", "rev-vdW-DF2 single point on a slab, with a search for lower electronic states, 3 runs (72 to 83 atoms): 14 to 272 s each on 16 vCPUs (AMD EPYC).", "r²SCAN+rVV10 single point on a slab, with a search for lower electronic states, 2 runs (72 to 83 atoms): 85 to 130 s each on 16 vCPUs (AMD EPYC).", "optB88-vdW single point on a slab, with a search for lower electronic states, 2 runs (72 to 83 atoms): 27 to 36 s each on 16 vCPUs (AMD EPYC).", "RPBE single point on a slab, with a search for lower electronic states, 2 runs (72 to 83 atoms): 19 to 29 s each on 16 vCPUs (AMD EPYC).", "rev-vdW-DF2 force constants of an adsorbate by finite differences in the DFT code, 2 runs (83 atoms): 390 to 469 s each on 16 vCPUs (AMD EPYC)."]}